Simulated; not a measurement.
{"formula": "AgCuGa2Te2Se2", "space_group": "C2", "property": "Raman spectrum", "method": {"name": "harmonic modes at Γ, from force constants by displacements in r²SCAN+rVV10, and Born charges and Raman tensors by perturbation theory in r²SCAN, with Placzek's formula for a powder's areas at 532 nm and 300 K, off resonance", "program": "The DFT code, with our own scripts for the modes, their symmetries and their areas", "known_error": "In our tests on 40 insulators, half of 110 measured Raman lines were met within 1.4%, and nine in ten within 7%."}, "notes": ["Strongest means of largest area. Widths aren't calculated, and a narrow line may stand taller.", "Only a few kinds of bond are examined in naming a mode's motion, so it may also stretch others.", "Copper's filled 3d levels lie too high in r²SCAN, which often makes the gap far too narrow, so the electrons' response may be several times too large.", "Stability away from Γ wasn't calculated.", "The values leave out spin–orbit coupling.", "The remaining notes are on the crystal's structure and ground state.", "r²SCAN+rVV10 puts Cu's and Ag's filled d levels too high, so such a compound's gap is typically 0.6 to 1.1 eV too narrow, and can close.", "With spin–orbit coupling a gap in r²SCAN+rVV10 is usually too narrow, so it needn't be nearer the real one than the gap without."], "caution": "Some of these results are doubtful; see the notes after them.", "structure": {"cell": {"a": 8.38, "b": 11.56, "c": 5.911, "beta": 134.21}, "sites": [["Ag", "2a", 0, 0, 0], ["Cu", "2b", 0, 0.7792, 0.5], ["Ga", "2a", 0, 0.5096, 0], ["Ga", "2b", 0, 0.2717, 0.5], ["Te", "4c", 0.2378, 0.6477, 0.9853], ["Se", "4c", 0.2315, 0.3855, 0.466]], "relaxed_in": "r²SCAN+rVV10", "starting_structure": "a calculated one from the Materials Project"}, "values": {"lines_allowed_by_symmetry": 21, "strongest_line_cm-1": null, "strongest_line_percent_of_area": null, "strongest_line_efficiency_1e-9_per_cm_per_sr": null, "total_efficiency_1e-9_per_cm_per_sr": null, "lines": [{"frequency_cm-1": 36, "symmetry": "B", "area_percent_of_strongest": null, "kinetic_energy_and_motion": "Ag 36%, Te 23%, Cu 17%"}, {"frequency_cm-1": 42, "symmetry": "B", "area_percent_of_strongest": null, "kinetic_energy_and_motion": "Ag 38%, Se 21%, Te 18%"}, {"frequency_cm-1": 61, "symmetry": "A", "area_percent_of_strongest": null, "kinetic_energy_and_motion": "Ag 49%, Te 23%, Ga 20%"}, {"frequency_cm-1": 75, "symmetry": "A", "area_percent_of_strongest": null, "kinetic_energy_and_motion": "Cu 39%, Te 29%, Ga 19%"}, {"frequency_cm-1": 76, "symmetry": "B", "area_percent_of_strongest": null, "kinetic_energy_and_motion": "Te 46%, Ga 30%"}, {"frequency_cm-1": 82, "symmetry": "B", "area_percent_of_strongest": null, "kinetic_energy_and_motion": "Ga 46%, Se 33%"}, {"frequency_cm-1": 128, "symmetry": "B", "area_percent_of_strongest": null, "kinetic_energy_and_motion": "Ag 43%, Te 30%, Cu 18%"}, {"frequency_cm-1": 137, "symmetry": "B", "area_percent_of_strongest": null, "kinetic_energy_and_motion": "Cu 30%, Ag 26%, Se 23%"}, {"frequency_cm-1": 142, "symmetry": "A", "area_percent_of_strongest": null, "kinetic_energy_and_motion": "Te 67%, Ag 21%"}, {"frequency_cm-1": 152, "symmetry": "A", "area_percent_of_strongest": null, "kinetic_energy_and_motion": "Te 56%, Se 32%"}, {"frequency_cm-1": 162, "symmetry": "A", "area_percent_of_strongest": null, "kinetic_energy_and_motion": "Se 64%"}, {"frequency_cm-1": 163, "symmetry": "B", "area_percent_of_strongest": null, "kinetic_energy_and_motion": "Cu 47%, Te 38%"}, {"frequency_cm-1": 166, "symmetry": "A", "area_percent_of_strongest": null, "kinetic_energy_and_motion": "Se 44%, Te 22%, Cu 20%"}, {"frequency_cm-1": 171, "symmetry": "A", "area_percent_of_strongest": null, "kinetic_energy_and_motion": "Se 52%, Te 34%"}, {"frequency_cm-1": 172, "symmetry": "B", "area_percent_of_strongest": null, "kinetic_energy_and_motion": "Se 56%, Cu 28%; stretches Cu–Se"}, {"frequency_cm-1": 211, "symmetry": "B", "area_percent_of_strongest": null, "kinetic_energy_and_motion": "Ga 63%, Te 37%"}, {"frequency_cm-1": 212, "symmetry": "A", "area_percent_of_strongest": null, "kinetic_energy_and_motion": "Ga 53%, Se 36%; stretches Ga–Se"}, {"frequency_cm-1": 215, "symmetry": "B", "area_percent_of_strongest": null, "kinetic_energy_and_motion": "Ga 55%, Se 34%; stretches Ga–Se"}, {"frequency_cm-1": 219, "symmetry": "B", "area_percent_of_strongest": null, "kinetic_energy_and_motion": "Ga 70%, Te 15%"}, {"frequency_cm-1": 228, "symmetry": "B", "area_percent_of_strongest": null, "kinetic_energy_and_motion": "Ga 54%, Se 46%; stretches Ga–Se"}, {"frequency_cm-1": 231, "symmetry": "A", "area_percent_of_strongest": null, "kinetic_energy_and_motion": "Ga 55%, Se 34%; stretches Ga–Se"}], "optical_modes_by_where_symmetry_allows_them": {"Raman and infrared": "9A + 12B"}, "mean_electronic_permittivity": 10.01}, "ground_state": {"method": "r²SCAN+rVV10", "program": "dft", "energy_above_hull_meV_per_atom": 34, "magnetic_order": "none"}, "notes_on_the_results": {"notes": ["In r²SCAN+rVV10 the least direct gap is only 0.60 eV, under our limit of 0.7 eV, below which a response of third order depends strongly on the gap, and may not be converged. So the lines' areas are unsettled, and nothing that rests on them counts as a value.", "Its lines under 50 cm⁻¹ aren't counted among the strongest, in the shares or in the efficiencies. They lie close to the laser's own line, and their areas go nearly as the inverse square of an unsure frequency. As calculated, and in percent of the strongest line above 50 cm⁻¹, those areas are 5 at 36 and 10 at 42 cm⁻¹.", "By the unsettled areas, the line of largest area above 50 cm⁻¹, at 162 cm⁻¹ and of symmetry A, has an efficiency of 12925 × 10⁻⁹ per cm and steradian, and 40% of the area of all the transverse lines above 50 cm⁻¹. Together, they have 32582 × 10⁻⁹ per cm and steradian.", "In the vibration at 162 cm⁻¹, with the largest move of an atom taken as 0.1 Å, the first-order changes of length include 0.00 to +0.04 Å for Ga–Se (2.44 to 2.47 Å long, and changing most at 2.47), −0.06 Å for Cu–Se (2.45 Å long), +0.03 Å for Cu–Te (2.56 Å long), +0.01 to +0.06 Å for Ga–Te (2.60 to 2.61 Å long) and −0.10 Å for Ag–Se (2.62 Å long).", "With a least direct gap of only 0.60 eV in r²SCAN+rVV10, the Raman strengths are rough, and in our test a gap of 1.2 eV gave ZnO the wrong strongest line. They grow fast as a gap narrows, so any error in the gap shows in them, and a laser of 2.33 eV that is near the real gap, or above it, gives other strengths, by resonance.", "Polar modes are given at their transverse frequencies, with only the Raman area that is scattered within about 15 cm⁻¹ of those. Their longitudinal and oblique waves scatter at other frequencies, up to 243 cm⁻¹, and are left out of the lines, the total and the shares."]}, "run_times": {"this_property": ["r²SCAN+rVV10 finite-difference Γ-point phonons with their ground state (8 atoms, 200 k-points): 4.3 min on 16 vCPUs (AMD EPYC).", "r²SCAN DFPT permittivity and Born charges with their ground state (8 atoms, 200 k-points, further k-points of its own for the field's response): 1.9 min on 16 vCPUs (AMD EPYC).", "r²SCAN DFPT Raman tensors and χ⁽²⁾ with their ground state (8 atoms, 4×4×4 k-mesh, 576-point k-mesh for the density and further k-points of its own for the field's response): 26 min on 16 vCPUs (AMD EPYC).", "Together these used 8.7 vCPU-hours."]}}